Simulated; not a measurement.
{"material": "amorphous Sn₅₂Zn₄₈ oxide", "family": "amorphous oxide semiconductors", "design": {"base": "Sn", "second": "Zn", "second_percent": 48, "third": null, "third_percent": 0, "fourth": null, "fourth_percent": 0}, "nominal_atomic_percent": {"O": 60.32, "Sn": 20.63, "Zn": 19.05}, "method": "One cell of this glass, which learned potentials quenched from the melt and DFT then relaxed. One cell's values scatter about the glass's. Springs kept the hot anions from pairing. So fast a quench leaves more disorder than a real glass has, and the composition may really crystallise or unmix. VASP then calculated the cells in r²SCAN+rVV10 at one k-point, without spin. A cell counts as relaxed if no force is over 0.15 eV/Å. A learned potential proposes how the ions follow a strain or a field, and directions in which it slides are pinned. That can leave one cell's modulus a fifth too high. The moduli are Voigt's averages, an upper bound. Neighbours are counted within 1.32 times the cation's usual distance to its three nearest anions, and their means are over the cations. The mean bond length averages each kind of bond's median. The formation energy is from the elements' crystals and molecules, whose runs had their own cutoff and k-meshes, with no correction. The electrons' responses are plain r²SCAN's. ε∞ is from our DFT code, by perturbation theory on a 3×3×3 mesh, with the cells as VASP had relaxed them. The ions' part of κ is VASP's, with Born charges from a finite field at one k-point. The spectrum is VASP's, of independent electrons on a 3×3×3 mesh, with the empty bands raised by HSE06's shift. Tauc's line is fitted where α is 30,000 to 200,000 per cm, and no gap is given where it ends well below the cells' lowest transitions. The index is at 633 nm, from our DFT code's ε∞, with that spectrum's dispersion.", "check_against_measurements": {"summary": "Against measurements on dense films and bulk glasses of oxides and oxynitrides, this method's mean error, and its root-mean-square error in a change, were: density 1% low and 5% (45 cases); Young's modulus 18% low and 21% (29 cases); index 1% high and 3% (34 cases); dielectric constant κ 3% low and 37% (76 cases); Tauc gap 13% low and 23% (31 cases, and 1 with no value). Over amorphous materials of all sorts, they were 1% high and 2% for 50 bond lengths, and 1% high and 13% for 53 coordination numbers. No formation energy or thermal conductivity was compared. Those cases had ε∞ from VASP's finite field at one k-point, so the index and κ with our DFT code's ε∞ haven't been compared with measurements.", "properties": {"density": {"bar": "met", "least_change_taken_as_resolved": "12%"}, "Young's modulus": {"bar": "missed, with an error in a change of 21% (23% among films), against a bar of 11% and 64% for predicting no change", "least_change_taken_as_resolved": "26%"}, "refractive index": {"bar": "missed, with an error in a change of 4.1% among films, against a bar of 3.5% and 19% for predicting no change", "least_change_taken_as_resolved": "7%"}, "dielectric constant κ": {"bar": "missed, with an error in a change of 37% (45% among films), against a bar of 15% and 90% for predicting no change", "least_change_taken_as_resolved": "57%"}, "mean bond length": {"bar": "missed, with an error in a change of 2.7% among films, against a bar of 2% and 22% for predicting no change", "least_change_taken_as_resolved": "4%"}, "mean coordination number": {"bar": "missed, with an error in a change of 13% (15% among films), against a bar of 10% and 69% for predicting no change", "least_change_taken_as_resolved": "17%"}}}, "atoms_in_the_cell": {"O": 61, "Sn": 21, "Zn": 19}, "density_g_per_cm3": 6.177, "youngs_modulus_gpa": 113.019, "mean_coordination": 5.125, "mean_bond_length_angstrom": 2.036, "formation_energy_ev_per_atom": -1.69, "static_dielectric_constant": 15.051, "refractive_index": 2.11, "bulk_modulus_gpa": 113.632, "shear_modulus_gpa": 42.353, "electronic_dielectric_constant": 4.225, "hse06_gap_between_levels_at_gamma_ev": 2.408, "failures": [], "structure_from_the_learned_potential": {"cubic_cell_side_angstrom": 10.874, "positions_angstrom": {"O": [[7.617, 3.965, 4.901], [5.282, 2.73, 5.469], [1.709, 1.973, 7.319], [4.612, 9.733, 0.663], [4.058, 4.65, 3.665], [6.651, 4.621, 10.21], [4.779, 3.262, 8.256], [2.382, 8.562, 10.567], [7.866, 8.622, 6.508], [10.33, 10.292, 5.729], [10.147, 4.04, 4.346], [1.606, 3.365, 2.298], [8.634, 1.798, 3.085], [3.364, 1.074, 2.153], [1.396, 6.255, 0.517], [9.684, 0.434, 0.641], [4.235, 1.168, 9.886], [3.424, 7.804, 6.072], [10.001, 2.613, 9.184], [7.823, 4.196, 7.897], [10.081, 7.845, 8.284], [4.576, 0.213, 4.165], [5.781, 8.989, 3.042], [4.157, 0.756, 6.853], [1.565, 9.887, 2.523], [7.443, 10.818, 4.687], [9.158, 6.124, 5.864], [1.701, 6.771, 8.058], [7.295, 10.411, 1.217], [7.81, 7.742, 0.487], [8.007, 9.5, 9.265], [1.562, 0.554, 10.813], [0.045, 7.352, 2.472], [2.558, 4.461, 6.398], [6.603, 4.392, 2.654], [0.561, 7.206, 5.281], [2.18, 10.044, 5.46], [5.503, 6.668, 1.357], [8.477, 8.184, 3.591], [9.209, 2.01, 6.251], [9.483, 5.574, 10.133], [10.59, 8.557, 0.131], [6.192, 6.724, 4.196], [2.834, 7.571, 3.011], [4.152, 5.985, 8.874], [10.231, 10.858, 8.363], [6.846, 0.546, 7.53], [8.987, 5.737, 2.519], [5.508, 9.466, 6.133], [5.31, 5.456, 6.47], [1.961, 4.024, 9.755], [2.635, 2.279, 4.572], [3.947, 3.848, 0.819], [8.757, 3.293, 1.018], [4.666, 9.351, 8.685], [2.068, 9.962, 8.299], [6.709, 7.06, 8.59], [10.683, 4.546, 7.304], [7.531, 1.894, 9.922], [6.003, 1.75, 1.893], [0.377, 1.09, 3.627]], "Sn": [[3.58, 3.034, 2.62], [3.46, 2.679, 6.547], [1.622, 8.101, 1.514], [5.955, 5.085, 8.383], [3.21, 10.386, 10.144], [10.847, 6.489, 7.065], [8.806, 9.469, 0.249], [8.519, 3.813, 9.89], [5.797, 4.699, 4.603], [3.569, 9.652, 6.948], [5.295, 10.802, 2.239], [9.071, 4.038, 6.231], [9.858, 6.824, 4.054], [6.906, 8.691, 4.711], [5.863, 0.762, 5.697], [9.388, 0.756, 4.644], [6.544, 9.05, 7.974], [3.402, 6.094, 7.017], [8.52, 3.837, 3.014], [7.847, 1.466, 1.085], [2.448, 0.34, 3.862]], "Zn": [[2.441, 6.057, 9.789], [1.642, 4.354, 0.759], [0.822, 3.319, 8.379], [8.437, 7.037, 9.424], [8.683, 1.205, 8.1], [2.08, 8.174, 4.641], [10.858, 0.992, 9.883], [5.822, 1.579, 8.893], [0.799, 8.634, 9.271], [0.82, 0.283, 7.006], [7.309, 6.822, 2.289], [5.827, 8.272, 0.404], [3.577, 2.961, 9.946], [10.18, 6.436, 0.842], [5.639, 4.769, 0.984], [0.849, 3.05, 4.047], [9.457, 9.421, 7.248], [4.649, 7.225, 3.009], [0.576, 0.465, 1.647]]}}, "structure_relaxed_by_dft": {"cubic_cell_side_angstrom": 10.819, "positions_angstrom": {"O": [[7.518, 3.947, 4.896], [5.231, 2.713, 5.456], [1.722, 1.915, 7.326], [4.53, 9.694, 0.675], [3.923, 4.685, 3.743], [6.642, 4.573, 10.193], [4.766, 3.293, 8.251], [2.621, 8.365, 10.521], [7.841, 8.528, 6.529], [10.276, 10.177, 5.664], [10.048, 4.062, 4.295], [1.557, 3.328, 2.306], [8.566, 1.791, 3.088], [3.387, 1.138, 2.17], [1.255, 6.212, 0.506], [9.712, 0.518, 0.621], [4.242, 1.186, 9.801], [3.374, 7.763, 6.057], [9.962, 2.567, 9.087], [7.777, 4.153, 7.858], [10.045, 7.78, 8.282], [4.594, 0.121, 4.125], [5.844, 8.867, 3.0], [4.161, 0.727, 6.846], [1.634, 9.857, 2.487], [7.39, 10.721, 4.674], [9.05, 6.1, 5.848], [1.673, 6.763, 8.032], [7.409, 10.274, 1.256], [8.397, 7.582, 0.5], [8.063, 9.51, 9.225], [1.62, 0.709, 10.803], [10.777, 7.358, 2.445], [2.548, 4.443, 6.509], [6.392, 4.225, 2.671], [0.528, 7.167, 5.234], [2.187, 10.004, 5.463], [5.478, 6.806, 1.116], [8.429, 8.22, 3.622], [9.152, 1.975, 6.193], [9.541, 5.438, 10.0], [0.064, 8.868, 0.095], [6.068, 6.686, 4.196], [2.794, 7.488, 2.939], [4.154, 6.089, 8.965], [10.254, 10.794, 8.289], [6.823, 0.514, 7.505], [8.753, 5.745, 2.544], [5.484, 9.38, 6.166], [5.285, 5.476, 6.502], [1.934, 3.971, 9.725], [2.598, 2.272, 4.605], [3.908, 3.934, 0.843], [8.713, 3.292, 1.028], [4.687, 9.155, 8.742], [2.121, 9.912, 8.333], [6.698, 7.033, 8.646], [10.647, 4.505, 7.204], [7.529, 1.847, 9.871], [6.008, 1.663, 1.809], [0.369, 1.065, 3.632]], "Sn": [[3.544, 3.087, 2.628], [3.439, 2.654, 6.556], [1.546, 8.063, 1.465], [5.958, 5.074, 8.386], [3.168, 10.416, 10.183], [10.761, 6.45, 7.007], [8.943, 9.459, 0.205], [8.5, 3.748, 9.837], [5.707, 4.703, 4.605], [3.571, 9.584, 6.955], [5.36, 10.659, 2.188], [9.002, 4.004, 6.185], [9.74, 6.771, 4.017], [6.836, 8.573, 4.762], [5.839, 0.75, 5.666], [9.324, 0.705, 4.605], [6.572, 9.028, 8.004], [3.4, 6.092, 7.055], [8.363, 3.835, 2.996], [7.863, 1.422, 1.088], [2.483, 0.348, 3.845]], "Zn": [[2.305, 5.943, 9.74], [1.538, 4.32, 0.777], [0.822, 3.305, 8.314], [8.47, 6.941, 9.381], [8.677, 1.176, 8.06], [2.06, 8.121, 4.579], [0.064, 0.989, 9.789], [5.835, 1.608, 8.861], [0.917, 8.528, 9.165], [0.832, 0.262, 6.886], [7.216, 7.377, 2.046], [4.67, 7.828, 10.502], [3.588, 2.966, 9.966], [9.96, 6.295, 0.91], [5.636, 4.856, 1.0], [0.787, 3.025, 4.043], [9.44, 9.357, 7.231], [4.623, 7.18, 2.873], [0.606, 0.529, 1.67]]}}, "run_times": ["melt and quench on the learned potential PET-MAD-S 1.6, 3 runs (101 atoms): 8,830 to 10,405 s each on 4 vCPUs (AMD EPYC).", "r²SCAN response to a field in our DFT code, 4 runs (98 to 101 atoms): 26 to 30 s each on one H100."]}